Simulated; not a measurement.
{"formula": "CoIn(BO3)2", "space_group": "R-3", "property": "spin–orbit splittings at the band edges", "method": {"name": "r²SCAN with spin–orbit coupling", "program": "dft", "known_error": "In our tests on 11 semiconductors with no atom heavier than tellurium, r²SCAN's split-off energies were typically 5% under the measured ones (in Carrier and Wei, arXiv:cond-mat/0403409), while its gaps are usually too narrow, and its spin splittings have had only one test against measurement (Sakano et al., arXiv:1205.3005)."}, "notes": ["The bands, and so the gap, were made self-consistent with spin–orbit coupling, with no atom moved.", "The crystal has an inversion, which with time reversal keeps every level twofold, so no band's spins are split.", "Coordinates of k are in the reciprocal axes of the conventional cell.", "The remaining notes are on the crystal's structure and ground state.", "In a compound of low-spin Fe, Co or Ni without moments, the gap in r²SCAN+U can be too wide as well as too narrow."], "structure": {"cell": {"a": 4.638, "c": 14.679}, "sites": [["Co", "3a", 0, 0, 0], ["In", "3b", 0, 0, 0.5], ["B", "6c", 0, 0, 0.2599], ["O", "18f", 0.0247, 0.3846, 0.4101]], "relaxed_in": "r²SCAN+U (U = 2.3 eV on Co)", "starting_structure": "a calculated one from the Alexandria database"}, "values": {"r²SCAN_gap_without_the_coupling_eV": 2.22, "r²SCAN_gap_with_the_coupling_eV": 2.22, "valence_top_at": "near k = (0.47, −0.17, 0.72)", "conduction_bottom_at": "near k = (0.42, −0.25, 0.92)", "valence_spin_splitting_meV": 0, "valence_spin_splitting_coefficient_α_eV_Å": 0, "conduction_spin_splitting_meV": 0, "conduction_spin_splitting_coefficient_α_eV_Å": 0}, "ground_state": {"method": "r²SCAN+U", "program": "dft", "energy_above_hull_meV_per_atom": 29, "magnetic_order": "none"}, "notes_on_the_results": {"notes": ["Without the coupling, neither edge is a threefold level that lies clear of the other bands, so no split-off energy is given.", "The remaining notes are on the crystal's structure and ground state.", "The crystal's relaxation began in space group P-1 with 10 atoms in the primitive cell, and ended within 0.03 Å of the higher symmetry of space group R-3."]}, "run_times": {"this_property": ["r²SCAN single point (10 atoms, 100 k-points): 7 s on 4 vCPUs (AMD EPYC).", "r²SCAN single point (10 atoms, 448 k-points): 8 s on 16 vCPUs (AMD EPYC).", "r²SCAN single point with band energies (10 atoms, 100 k-points, bands at 375 k-points): 8 s on 16 vCPUs (AMD EPYC).", "r²SCAN single point with band energies, 2 runs (10 atoms, 100 k-points): 10 s (bands at 107 k-points) and 11 s (bands at 75 k-points) on 4 vCPUs (AMD EPYC).", "r²SCAN+SOC single point with band energies (10 atoms, 100 k-points, with a search for the band edges over many further k-points): 11 s on 16 vCPUs (AMD EPYC).", "Together these used 9.1 vCPU-minutes."]}}